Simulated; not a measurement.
{"formula": "K2ZrTe3O12", "space_group": "R-3m", "property": "Bader charges", "method": {"name": "r²SCAN, with Bader's analysis of the density", "program": "our DFT code", "known_error": "In our tests on over 100 crystals, our DFT code's and VASP's mean charges of an element differed by 0.01 e in the median, and by about 0.3 e at most, in perchlorates, where our DFT code's match a calculation with all the electrons."}, "notes": ["A Bader charge is not an oxidation state: in a salt it's usually smaller, and in an alloy it also counts how the atoms share the space.", "Our own script averages the atoms' charges, and gives any maximum of the density on a bond between two like atoms of a non-metal or metalloid to those atoms.", "The values leave out spin–orbit coupling.", "The remaining notes are on the crystal's structure and ground state.", "The gap in r²SCAN is typically 20 to 30% too narrow, by our tests."], "structure": {"cell": {"a": 7.216, "c": 18.129}, "sites": [["K", "6c", 0, 0, 0.3747], ["Zr", "3a", 0, 0, 0], ["Te", "9d", 0.5, 0, 0.5], ["O", "18h", 0.1319, 0.8681, 0.1877], ["O", "18h", 0.1354, 0.8646, 0.9342]], "relaxed_in": "r²SCAN", "starting_structure": "a calculated one from the Alexandria database"}, "values": {"mean_charges_e": {"K": 0.93, "Zr": 2.74, "Te": 3.52, "O": -1.26}, "mean_basin_volumes_Å3": {"K": 23.8, "Zr": 9.9, "Te": 8.3, "O": 15.6}}, "ground_state": {"method": "r²SCAN", "program": "our DFT code", "energy_above_hull_meV_per_atom": 0, "magnetic_order": "none"}, "run_times": {"this_property": ["Our DFT code, r²SCAN single point with Bader charges (18 atoms, 5×5×5 k-mesh): 19 s on 4 vCPUs (AMD EPYC)."]}}